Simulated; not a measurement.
{"series": "A molecule breaks one of a surface atom's bonds (the etchant: HCl; the proton's relay: none; the surface: Si(100)-(2×1), with one Cl on each dimer atom; the site: 1; the atom's end groups: Cl; the atom's bonds to the solid: 3; the O atoms in its back bonds: 1; the kind of bond: one to the solid)", "what_changes": "the bond", "about": "These values are gathered from the members' own records, and the series may have further members that aren't given here. A pair of members is compared in the methods that have both. The methods disagree on it if two put it in opposite orders, each by more than any stated margin, and it's otherwise too close to tell if one is within that margin. Signs are counted likewise. A percentage is null where the mean size is within the margin. Agreement between methods doesn't show that they're right.", "quantities": [{"quantity": "the barrier from the lowest earlier minimum on the surface to the saddle, in eV", "methods_and_checks": [{"for": ["to *O (a back bond)"], "about": "Plane-wave PAW DFT on slabs in VASP 6.6.1, with no zero-point terms. A learned potential proposed the structures, r²SCAN+rVV10 converged them, and any other method is a single point on those. Where 17 saddles from the same search were set against experiments, mostly for small molecules on silicon and metals, r²SCAN+rVV10's energy from the gas was off by 0.38 eV on average (70% of their mean size), and too low in 16. Against seven measured activation energies of eliminations from silanes, halodisilanes and germanes in the gas, r²SCAN+rVV10 with zero-point terms was off by 0.18 eV on average (8%), and missed our mark on the changes between like reactions (0.28 eV off, or about 100% of their mean size). On those molecules ωB97M-V (7%) and CCSD(T) (5%) met our marks. The highest step of one atom's removal didn't predict the measured activation energies of eight whole etches of Si and SiO₂, and missed our mark. Three of those, all by halogens or their atoms, had a stage for which no path to a stable product was found, and the other five were off by 0.8 eV on average (about 80%). These checks, and any counts of repeated searches, are from calculations in our DFT code, another code. The quickest 26 of 28 steps that were searched afresh in both codes had the same sort of outcome, though in one a search found only a part of the path. Their r²SCAN+rVV10 barriers and other energies differed by a mean 0.018 eV (under 2%), and by at most 0.05 eV but for two reaction energies (0.13 and 0.28 eV), whose searches probably found different products. The other 2 weren't compared. RPBE has no dispersion term, so can put a state that dispersion binds, as it does a large adsorbed molecule, far too high. The methods' agreement is therefore also counted without it. A value “on a cluster” is a hybrid's on the slab, corrected to the named method on a cluster that is cut from it, and so isn't independent of that hybrid's."}, {"for": ["to *Si (a back bond)", "to *SiCl (a dimer bond)"], "about": "Plane-wave PAW DFT on slabs in VASP 6.6.1, with no zero-point terms. A learned potential proposed the structures, r²SCAN+rVV10 converged them, and any other method is a single point on those. Where 17 saddles from the same search were set against experiments, mostly for small molecules on silicon and metals, r²SCAN+rVV10's energy from the gas was off by 0.38 eV on average (70% of their mean size), and too low in 16. Against seven measured activation energies of eliminations from silanes, halodisilanes and germanes in the gas, r²SCAN+rVV10 with zero-point terms was off by 0.18 eV on average (8%), and missed our mark on the changes between like reactions (0.28 eV off, or about 100% of their mean size). On those molecules ωB97M-V (7%) and CCSD(T) (5%) met our marks. The highest step of one atom's removal didn't predict the measured activation energies of eight whole etches of Si and SiO₂, and missed our mark. Three of those, all by halogens or their atoms, had a stage for which no path to a stable product was found, and the other five were off by 0.8 eV on average (about 80%). These checks, and any counts of repeated searches, are from calculations in our DFT code, another code. The quickest 26 of 28 steps that were searched afresh in both codes had the same sort of outcome, though in one a search found only a part of the path. Their r²SCAN+rVV10 barriers and other energies differed by a mean 0.018 eV (under 2%), and by at most 0.05 eV but for two reaction energies (0.13 and 0.28 eV), whose searches probably found different products. The other 2 weren't compared. RPBE has no dispersion term, so can put a state that dispersion binds, as it does a large adsorbed molecule, far too high. The methods' agreement is therefore also counted without it."}], "members": [{"member": "to *O (a back bond)", "note": "The bond may stay as a dative one, so this is an addition across it.", "r²SCAN+rVV10": 1.26, "CCSD(T) on a cluster": 1.46, "HSE06-D3(BJ)": 1.3, "rev-vdW-DF2": 1.12, "RPBE": 1.85, "ωB97M-V on a cluster": 1.31}, {"member": "to *Si (a back bond)", "note": "Its highest saddle adds the acid across the bond the other way round, and the H and the halogen then change places. ", "r²SCAN+rVV10": 1.45, "HSE06-D3(BJ)": 1.56, "rev-vdW-DF2": 1.32, "RPBE": 2.01}, {"member": "to *SiCl (a dimer bond)", "note": "No path was found."}], "agreement": {"margin": 0.03, "all methods but CCSD(T) on a cluster and RPBE and ωB97M-V on a cluster": {"on_each_member's_sign": {"agree": 2, "disagree": 0}, "on_each_pair's_order": {"agree": 1, "disagree": 0}}, "all methods": {"on_each_member's_sign": {"agree": 2, "disagree": 0}, "on_each_pair's_order": {"agree": 1, "disagree": 0}}, "HSE06-D3(BJ) against r²SCAN+rVV10": {"on_each_member's_sign": {"agree": 2, "disagree": 0}, "on_each_pair's_order": {"agree": 1, "disagree": 0}, "mean_difference": 0.075, "mean_absolute_difference_as_percent_of_the_mean_size": 5.5, "mean_absolute_difference_in_changes_between_members_as_percent_of_their_mean_size": 36.8}, "rev-vdW-DF2 against r²SCAN+rVV10": {"on_each_member's_sign": {"agree": 2, "disagree": 0}, "on_each_pair's_order": {"agree": 1, "disagree": 0}, "mean_difference": -0.135, "mean_absolute_difference_as_percent_of_the_mean_size": 10.0, "mean_absolute_difference_in_changes_between_members_as_percent_of_their_mean_size": 5.3}, "RPBE against r²SCAN+rVV10": {"on_each_member's_sign": {"agree": 2, "disagree": 0}, "on_each_pair's_order": {"agree": 1, "disagree": 0}, "mean_difference": 0.575, "mean_absolute_difference_as_percent_of_the_mean_size": 42.4, "mean_absolute_difference_in_changes_between_members_as_percent_of_their_mean_size": 15.8}}}, {"quantity": "the largest rise on the whole way from the reactants to the products, any desorption included, in eV", "methods_and_checks": [{"for": ["to *O (a back bond)"], "about": "Plane-wave PAW DFT on slabs in VASP 6.6.1, with no zero-point terms. A learned potential proposed the structures, r²SCAN+rVV10 converged them, and any other method is a single point on those. Where 17 saddles from the same search were set against experiments, mostly for small molecules on silicon and metals, r²SCAN+rVV10's energy from the gas was off by 0.38 eV on average (70% of their mean size), and too low in 16. Against seven measured activation energies of eliminations from silanes, halodisilanes and germanes in the gas, r²SCAN+rVV10 with zero-point terms was off by 0.18 eV on average (8%), and missed our mark on the changes between like reactions (0.28 eV off, or about 100% of their mean size). On those molecules ωB97M-V (7%) and CCSD(T) (5%) met our marks. The highest step of one atom's removal didn't predict the measured activation energies of eight whole etches of Si and SiO₂, and missed our mark. Three of those, all by halogens or their atoms, had a stage for which no path to a stable product was found, and the other five were off by 0.8 eV on average (about 80%). These checks, and any counts of repeated searches, are from calculations in our DFT code, another code. The quickest 26 of 28 steps that were searched afresh in both codes had the same sort of outcome, though in one a search found only a part of the path. Their r²SCAN+rVV10 barriers and other energies differed by a mean 0.018 eV (under 2%), and by at most 0.05 eV but for two reaction energies (0.13 and 0.28 eV), whose searches probably found different products. The other 2 weren't compared. RPBE has no dispersion term, so can put a state that dispersion binds, as it does a large adsorbed molecule, far too high. The methods' agreement is therefore also counted without it. A value “on a cluster” is a hybrid's on the slab, corrected to the named method on a cluster that is cut from it, and so isn't independent of that hybrid's."}, {"for": ["to *Si (a back bond)", "to *SiCl (a dimer bond)"], "about": "Plane-wave PAW DFT on slabs in VASP 6.6.1, with no zero-point terms. A learned potential proposed the structures, r²SCAN+rVV10 converged them, and any other method is a single point on those. Where 17 saddles from the same search were set against experiments, mostly for small molecules on silicon and metals, r²SCAN+rVV10's energy from the gas was off by 0.38 eV on average (70% of their mean size), and too low in 16. Against seven measured activation energies of eliminations from silanes, halodisilanes and germanes in the gas, r²SCAN+rVV10 with zero-point terms was off by 0.18 eV on average (8%), and missed our mark on the changes between like reactions (0.28 eV off, or about 100% of their mean size). On those molecules ωB97M-V (7%) and CCSD(T) (5%) met our marks. The highest step of one atom's removal didn't predict the measured activation energies of eight whole etches of Si and SiO₂, and missed our mark. Three of those, all by halogens or their atoms, had a stage for which no path to a stable product was found, and the other five were off by 0.8 eV on average (about 80%). These checks, and any counts of repeated searches, are from calculations in our DFT code, another code. The quickest 26 of 28 steps that were searched afresh in both codes had the same sort of outcome, though in one a search found only a part of the path. Their r²SCAN+rVV10 barriers and other energies differed by a mean 0.018 eV (under 2%), and by at most 0.05 eV but for two reaction energies (0.13 and 0.28 eV), whose searches probably found different products. The other 2 weren't compared. RPBE has no dispersion term, so can put a state that dispersion binds, as it does a large adsorbed molecule, far too high. The methods' agreement is therefore also counted without it."}], "members": [{"member": "to *O (a back bond)", "note": "The bond may stay as a dative one, so this is an addition across it.", "r²SCAN+rVV10": 1.26, "CCSD(T) on a cluster": 1.46, "HSE06-D3(BJ)": 1.3, "rev-vdW-DF2": 1.12, "RPBE": 1.88, "ωB97M-V on a cluster": 1.31}, {"member": "to *Si (a back bond)", "note": "Its highest saddle adds the acid across the bond the other way round, and the H and the halogen then change places. ", "r²SCAN+rVV10": 1.45, "HSE06-D3(BJ)": 1.56, "rev-vdW-DF2": 1.32, "RPBE": 2.08}, {"member": "to *SiCl (a dimer bond)", "note": "No path was found."}], "agreement": {"margin": 0.03, "all methods but CCSD(T) on a cluster and RPBE and ωB97M-V on a cluster": {"on_each_member's_sign": {"agree": 2, "disagree": 0}, "on_each_pair's_order": {"agree": 1, "disagree": 0}}, "all methods": {"on_each_member's_sign": {"agree": 2, "disagree": 0}, "on_each_pair's_order": {"agree": 1, "disagree": 0}}, "HSE06-D3(BJ) against r²SCAN+rVV10": {"on_each_member's_sign": {"agree": 2, "disagree": 0}, "on_each_pair's_order": {"agree": 1, "disagree": 0}, "mean_difference": 0.075, "mean_absolute_difference_as_percent_of_the_mean_size": 5.5, "mean_absolute_difference_in_changes_between_members_as_percent_of_their_mean_size": 36.8}, "rev-vdW-DF2 against r²SCAN+rVV10": {"on_each_member's_sign": {"agree": 2, "disagree": 0}, "on_each_pair's_order": {"agree": 1, "disagree": 0}, "mean_difference": -0.135, "mean_absolute_difference_as_percent_of_the_mean_size": 10.0, "mean_absolute_difference_in_changes_between_members_as_percent_of_their_mean_size": 5.3}, "RPBE against r²SCAN+rVV10": {"on_each_member's_sign": {"agree": 2, "disagree": 0}, "on_each_pair's_order": {"agree": 1, "disagree": 0}, "mean_difference": 0.625, "mean_absolute_difference_as_percent_of_the_mean_size": 46.1, "mean_absolute_difference_in_changes_between_members_as_percent_of_their_mean_size": 5.3}}}, {"quantity": "the saddle's energy from the gas, in eV", "methods_and_checks": [{"for": ["to *O (a back bond)"], "about": "Plane-wave PAW DFT on slabs in VASP 6.6.1, with no zero-point terms. A learned potential proposed the structures, r²SCAN+rVV10 converged them, and any other method is a single point on those. Where 17 saddles from the same search were set against experiments, mostly for small molecules on silicon and metals, r²SCAN+rVV10's energy from the gas was off by 0.38 eV on average (70% of their mean size), and too low in 16. Against seven measured activation energies of eliminations from silanes, halodisilanes and germanes in the gas, r²SCAN+rVV10 with zero-point terms was off by 0.18 eV on average (8%), and missed our mark on the changes between like reactions (0.28 eV off, or about 100% of their mean size). On those molecules ωB97M-V (7%) and CCSD(T) (5%) met our marks. The highest step of one atom's removal didn't predict the measured activation energies of eight whole etches of Si and SiO₂, and missed our mark. Three of those, all by halogens or their atoms, had a stage for which no path to a stable product was found, and the other five were off by 0.8 eV on average (about 80%). These checks, and any counts of repeated searches, are from calculations in our DFT code, another code. The quickest 26 of 28 steps that were searched afresh in both codes had the same sort of outcome, though in one a search found only a part of the path. Their r²SCAN+rVV10 barriers and other energies differed by a mean 0.018 eV (under 2%), and by at most 0.05 eV but for two reaction energies (0.13 and 0.28 eV), whose searches probably found different products. The other 2 weren't compared. RPBE has no dispersion term, so can put a state that dispersion binds, as it does a large adsorbed molecule, far too high. The methods' agreement is therefore also counted without it. A value “on a cluster” is a hybrid's on the slab, corrected to the named method on a cluster that is cut from it, and so isn't independent of that hybrid's."}, {"for": ["to *Si (a back bond)", "to *SiCl (a dimer bond)"], "about": "Plane-wave PAW DFT on slabs in VASP 6.6.1, with no zero-point terms. A learned potential proposed the structures, r²SCAN+rVV10 converged them, and any other method is a single point on those. Where 17 saddles from the same search were set against experiments, mostly for small molecules on silicon and metals, r²SCAN+rVV10's energy from the gas was off by 0.38 eV on average (70% of their mean size), and too low in 16. Against seven measured activation energies of eliminations from silanes, halodisilanes and germanes in the gas, r²SCAN+rVV10 with zero-point terms was off by 0.18 eV on average (8%), and missed our mark on the changes between like reactions (0.28 eV off, or about 100% of their mean size). On those molecules ωB97M-V (7%) and CCSD(T) (5%) met our marks. The highest step of one atom's removal didn't predict the measured activation energies of eight whole etches of Si and SiO₂, and missed our mark. Three of those, all by halogens or their atoms, had a stage for which no path to a stable product was found, and the other five were off by 0.8 eV on average (about 80%). These checks, and any counts of repeated searches, are from calculations in our DFT code, another code. The quickest 26 of 28 steps that were searched afresh in both codes had the same sort of outcome, though in one a search found only a part of the path. Their r²SCAN+rVV10 barriers and other energies differed by a mean 0.018 eV (under 2%), and by at most 0.05 eV but for two reaction energies (0.13 and 0.28 eV), whose searches probably found different products. The other 2 weren't compared. RPBE has no dispersion term, so can put a state that dispersion binds, as it does a large adsorbed molecule, far too high. The methods' agreement is therefore also counted without it."}], "members": [{"member": "to *O (a back bond)", "note": "The bond may stay as a dative one, so this is an addition across it.", "r²SCAN+rVV10": 1.12, "CCSD(T) on a cluster": 1.32, "HSE06-D3(BJ)": 1.13, "rev-vdW-DF2": 0.97, "RPBE": 1.88, "ωB97M-V on a cluster": 1.17}, {"member": "to *Si (a back bond)", "note": "Its highest saddle adds the acid across the bond the other way round, and the H and the halogen then change places. ", "r²SCAN+rVV10": 1.29, "HSE06-D3(BJ)": 1.4, "rev-vdW-DF2": 1.18, "RPBE": 2.08}, {"member": "to *SiCl (a dimer bond)", "note": "No path was found."}], "agreement": {"margin": 0.03, "all methods but CCSD(T) on a cluster and RPBE and ωB97M-V on a cluster": {"on_each_member's_sign": {"agree": 2, "disagree": 0}, "on_each_pair's_order": {"agree": 1, "disagree": 0}}, "all methods": {"on_each_member's_sign": {"agree": 2, "disagree": 0}, "on_each_pair's_order": {"agree": 1, "disagree": 0}}, "HSE06-D3(BJ) against r²SCAN+rVV10": {"on_each_member's_sign": {"agree": 2, "disagree": 0}, "on_each_pair's_order": {"agree": 1, "disagree": 0}, "mean_difference": 0.06, "mean_absolute_difference_as_percent_of_the_mean_size": 5.0, "mean_absolute_difference_in_changes_between_members_as_percent_of_their_mean_size": 58.8}, "rev-vdW-DF2 against r²SCAN+rVV10": {"on_each_member's_sign": {"agree": 2, "disagree": 0}, "on_each_pair's_order": {"agree": 1, "disagree": 0}, "mean_difference": -0.13, "mean_absolute_difference_as_percent_of_the_mean_size": 10.8, "mean_absolute_difference_in_changes_between_members_as_percent_of_their_mean_size": 23.5}, "RPBE against r²SCAN+rVV10": {"on_each_member's_sign": {"agree": 2, "disagree": 0}, "on_each_pair's_order": {"agree": 1, "disagree": 0}, "mean_difference": 0.775, "mean_absolute_difference_as_percent_of_the_mean_size": 64.3, "mean_absolute_difference_in_changes_between_members_as_percent_of_their_mean_size": 17.6}}}, {"quantity": "the adsorption energy, in eV", "methods_and_checks": [{"for": ["to *O (a back bond)"], "about": "Plane-wave PAW DFT on slabs in VASP 6.6.1, with no zero-point terms. A learned potential proposed the structures, r²SCAN+rVV10 converged them, and any other method is a single point on those. Where 17 saddles from the same search were set against experiments, mostly for small molecules on silicon and metals, r²SCAN+rVV10's energy from the gas was off by 0.38 eV on average (70% of their mean size), and too low in 16. Against seven measured activation energies of eliminations from silanes, halodisilanes and germanes in the gas, r²SCAN+rVV10 with zero-point terms was off by 0.18 eV on average (8%), and missed our mark on the changes between like reactions (0.28 eV off, or about 100% of their mean size). On those molecules ωB97M-V (7%) and CCSD(T) (5%) met our marks. The highest step of one atom's removal didn't predict the measured activation energies of eight whole etches of Si and SiO₂, and missed our mark. Three of those, all by halogens or their atoms, had a stage for which no path to a stable product was found, and the other five were off by 0.8 eV on average (about 80%). These checks, and any counts of repeated searches, are from calculations in our DFT code, another code. The quickest 26 of 28 steps that were searched afresh in both codes had the same sort of outcome, though in one a search found only a part of the path. Their r²SCAN+rVV10 barriers and other energies differed by a mean 0.018 eV (under 2%), and by at most 0.05 eV but for two reaction energies (0.13 and 0.28 eV), whose searches probably found different products. The other 2 weren't compared. RPBE has no dispersion term, so can put a state that dispersion binds, as it does a large adsorbed molecule, far too high. The methods' agreement is therefore also counted without it. A value “on a cluster” is a hybrid's on the slab, corrected to the named method on a cluster that is cut from it, and so isn't independent of that hybrid's."}, {"for": ["to *Si (a back bond)", "to *SiCl (a dimer bond)"], "about": "Plane-wave PAW DFT on slabs in VASP 6.6.1, with no zero-point terms. A learned potential proposed the structures, r²SCAN+rVV10 converged them, and any other method is a single point on those. Where 17 saddles from the same search were set against experiments, mostly for small molecules on silicon and metals, r²SCAN+rVV10's energy from the gas was off by 0.38 eV on average (70% of their mean size), and too low in 16. Against seven measured activation energies of eliminations from silanes, halodisilanes and germanes in the gas, r²SCAN+rVV10 with zero-point terms was off by 0.18 eV on average (8%), and missed our mark on the changes between like reactions (0.28 eV off, or about 100% of their mean size). On those molecules ωB97M-V (7%) and CCSD(T) (5%) met our marks. The highest step of one atom's removal didn't predict the measured activation energies of eight whole etches of Si and SiO₂, and missed our mark. Three of those, all by halogens or their atoms, had a stage for which no path to a stable product was found, and the other five were off by 0.8 eV on average (about 80%). These checks, and any counts of repeated searches, are from calculations in our DFT code, another code. The quickest 26 of 28 steps that were searched afresh in both codes had the same sort of outcome, though in one a search found only a part of the path. Their r²SCAN+rVV10 barriers and other energies differed by a mean 0.018 eV (under 2%), and by at most 0.05 eV but for two reaction energies (0.13 and 0.28 eV), whose searches probably found different products. The other 2 weren't compared. RPBE has no dispersion term, so can put a state that dispersion binds, as it does a large adsorbed molecule, far too high. The methods' agreement is therefore also counted without it."}], "members": [{"member": "to *O (a back bond)", "note": "The bond may stay as a dative one, so this is an addition across it.", "r²SCAN+rVV10": -0.15, "CCSD(T) on a cluster": -0.14, "HSE06-D3(BJ)": -0.17, "rev-vdW-DF2": -0.15, "RPBE": 0.03, "ωB97M-V on a cluster": -0.14}, {"member": "to *Si (a back bond)", "r²SCAN+rVV10": -0.16, "HSE06-D3(BJ)": -0.16, "rev-vdW-DF2": -0.14, "RPBE": 0.06}, {"member": "to *SiCl (a dimer bond)", "r²SCAN+rVV10": -0.16, "HSE06-D3(BJ)": -0.17, "rev-vdW-DF2": -0.15, "RPBE": 0.04}], "agreement": {"margin": 0.03, "all methods but CCSD(T) on a cluster and RPBE and ωB97M-V on a cluster": {"on_each_member's_sign": {"agree": 3, "disagree": 0}, "on_each_pair's_order": {"agree": 0, "disagree": 0, "too_close_to_tell": 3}}, "all methods": {"on_each_member's_sign": {"agree": 0, "disagree": 2, "too_close_to_tell": 1}, "on_each_pair's_order": {"agree": 0, "disagree": 0, "too_close_to_tell": 3}}, "HSE06-D3(BJ) against r²SCAN+rVV10": {"on_each_member's_sign": {"agree": 3, "disagree": 0}, "on_each_pair's_order": {"agree": 0, "disagree": 0, "too_close_to_tell": 3}, "mean_difference": -0.01, "mean_absolute_difference_as_percent_of_the_mean_size": 6.4, "mean_absolute_difference_in_changes_between_members_as_percent_of_their_mean_size": null}, "rev-vdW-DF2 against r²SCAN+rVV10": {"on_each_member's_sign": {"agree": 3, "disagree": 0}, "on_each_pair's_order": {"agree": 0, "disagree": 0, "too_close_to_tell": 3}, "mean_difference": 0.01, "mean_absolute_difference_as_percent_of_the_mean_size": 6.4, "mean_absolute_difference_in_changes_between_members_as_percent_of_their_mean_size": null}, "RPBE against r²SCAN+rVV10": {"on_each_member's_sign": {"agree": 0, "disagree": 2, "too_close_to_tell": 1}, "on_each_pair's_order": {"agree": 0, "disagree": 0, "too_close_to_tell": 3}, "mean_difference": 0.2, "mean_absolute_difference_as_percent_of_the_mean_size": 127.7, "mean_absolute_difference_in_changes_between_members_as_percent_of_their_mean_size": null}}}, {"quantity": "the reaction energy, in eV", "methods_and_checks": [{"for": ["to *O (a back bond)"], "about": "Plane-wave PAW DFT on slabs in VASP 6.6.1, with no zero-point terms. A learned potential proposed the structures, r²SCAN+rVV10 converged them, and any other method is a single point on those. Where 17 saddles from the same search were set against experiments, mostly for small molecules on silicon and metals, r²SCAN+rVV10's energy from the gas was off by 0.38 eV on average (70% of their mean size), and too low in 16. Against seven measured activation energies of eliminations from silanes, halodisilanes and germanes in the gas, r²SCAN+rVV10 with zero-point terms was off by 0.18 eV on average (8%), and missed our mark on the changes between like reactions (0.28 eV off, or about 100% of their mean size). On those molecules ωB97M-V (7%) and CCSD(T) (5%) met our marks. The highest step of one atom's removal didn't predict the measured activation energies of eight whole etches of Si and SiO₂, and missed our mark. Three of those, all by halogens or their atoms, had a stage for which no path to a stable product was found, and the other five were off by 0.8 eV on average (about 80%). These checks, and any counts of repeated searches, are from calculations in our DFT code, another code. The quickest 26 of 28 steps that were searched afresh in both codes had the same sort of outcome, though in one a search found only a part of the path. Their r²SCAN+rVV10 barriers and other energies differed by a mean 0.018 eV (under 2%), and by at most 0.05 eV but for two reaction energies (0.13 and 0.28 eV), whose searches probably found different products. The other 2 weren't compared. RPBE has no dispersion term, so can put a state that dispersion binds, as it does a large adsorbed molecule, far too high. The methods' agreement is therefore also counted without it. A value “on a cluster” is a hybrid's on the slab, corrected to the named method on a cluster that is cut from it, and so isn't independent of that hybrid's."}, {"for": ["to *Si (a back bond)", "to *SiCl (a dimer bond)"], "about": "Plane-wave PAW DFT on slabs in VASP 6.6.1, with no zero-point terms. A learned potential proposed the structures, r²SCAN+rVV10 converged them, and any other method is a single point on those. Where 17 saddles from the same search were set against experiments, mostly for small molecules on silicon and metals, r²SCAN+rVV10's energy from the gas was off by 0.38 eV on average (70% of their mean size), and too low in 16. Against seven measured activation energies of eliminations from silanes, halodisilanes and germanes in the gas, r²SCAN+rVV10 with zero-point terms was off by 0.18 eV on average (8%), and missed our mark on the changes between like reactions (0.28 eV off, or about 100% of their mean size). On those molecules ωB97M-V (7%) and CCSD(T) (5%) met our marks. The highest step of one atom's removal didn't predict the measured activation energies of eight whole etches of Si and SiO₂, and missed our mark. Three of those, all by halogens or their atoms, had a stage for which no path to a stable product was found, and the other five were off by 0.8 eV on average (about 80%). These checks, and any counts of repeated searches, are from calculations in our DFT code, another code. The quickest 26 of 28 steps that were searched afresh in both codes had the same sort of outcome, though in one a search found only a part of the path. Their r²SCAN+rVV10 barriers and other energies differed by a mean 0.018 eV (under 2%), and by at most 0.05 eV but for two reaction energies (0.13 and 0.28 eV), whose searches probably found different products. The other 2 weren't compared. RPBE has no dispersion term, so can put a state that dispersion binds, as it does a large adsorbed molecule, far too high. The methods' agreement is therefore also counted without it."}], "members": [{"member": "to *O (a back bond)", "note": "The bond may stay as a dative one, so this is an addition across it. It's to the lowest product found. The path's own is +1.07 eV in r²SCAN+rVV10.", "r²SCAN+rVV10": 0.96, "HSE06-D3(BJ)": 0.92, "rev-vdW-DF2": 0.82, "RPBE": 1.65}, {"member": "to *Si (a back bond)", "r²SCAN+rVV10": -0.62, "HSE06-D3(BJ)": -0.5, "rev-vdW-DF2": -0.53, "RPBE": 0.24}, {"member": "to *SiCl (a dimer bond)", "r²SCAN+rVV10": -0.62, "HSE06-D3(BJ)": -0.57, "rev-vdW-DF2": -0.52, "RPBE": 0.36}], "agreement": {"margin": 0.03, "all methods but RPBE": {"on_each_member's_sign": {"agree": 3, "disagree": 0}, "on_each_pair's_order": {"agree": 2, "disagree": 0, "too_close_to_tell": 1}}, "all methods": {"on_each_member's_sign": {"agree": 1, "disagree": 2}, "on_each_pair's_order": {"agree": 2, "disagree": 1}}, "HSE06-D3(BJ) against r²SCAN+rVV10": {"on_each_member's_sign": {"agree": 3, "disagree": 0}, "on_each_pair's_order": {"agree": 2, "disagree": 0, "too_close_to_tell": 1}, "mean_difference": 0.0433, "mean_absolute_difference_as_percent_of_the_mean_size": 9.5, "mean_absolute_difference_in_changes_between_members_as_percent_of_their_mean_size": 10.1}, "rev-vdW-DF2 against r²SCAN+rVV10": {"on_each_member's_sign": {"agree": 3, "disagree": 0}, "on_each_pair's_order": {"agree": 2, "disagree": 0, "too_close_to_tell": 1}, "mean_difference": 0.0167, "mean_absolute_difference_as_percent_of_the_mean_size": 15.0, "mean_absolute_difference_in_changes_between_members_as_percent_of_their_mean_size": 15.2}, "RPBE against r²SCAN+rVV10": {"on_each_member's_sign": {"agree": 1, "disagree": 2}, "on_each_pair's_order": {"agree": 2, "disagree": 0, "too_close_to_tell": 1}, "mean_difference": 0.843, "mean_absolute_difference_as_percent_of_the_mean_size": 115.0, "mean_absolute_difference_in_changes_between_members_as_percent_of_their_mean_size": 18.4}}}]}